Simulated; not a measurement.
{"formula": "Ba3Ca2Si2N6", "space_group": "C2/c", "property": "orbital make-up of the electronic states", "method": {"name": "r²SCAN, with Löwdin's projections of the states", "program": "our DFT code", "known_error": "In our tests on 61 crystals, our DFT code and VASP agreed within 0.05 eV on a centre and 1 point on a share nine times in ten, but another choice of orbitals often changes a share by 10 to 60% of itself, and typically moves a centre by 0.1 eV, or by 0.3 for an early metal's d and 0.7 for a metal's p."}, "notes": ["Our DFT code projects the states on free atoms' orbitals, made orthogonal by Löwdin's method, and our own script averages over energy, so counts and shares are approximate.", "A shell's centre is the mean energy of the middle 80% of its filled states, over all its element's atoms, and its marks are the means around their 10% and 90% points. Its count includes its share of the bonds, so a formally empty shell has one too.", "What a shell has below the lowest energy that is counted, as in the 2s bands of N, O and F, is left out, so its count can be short.", "Energies are from the valence-band top, and states are counted down to −12 eV, or −17 for Ba 5p. A shell may have gaps between its marks, so its centre is a mean and needn't be a level. Weight in a distant band can pull a mark far out, and the centre too.", "The shares of the highest filled and the lowest empty state are means over any states that are degenerate with them. Those within 0.3 eV can differ, since a flatter band nearby can outweigh that state.", "The empty d shells of Ba and Ca are projected on for the shares, and not for the counts.", "The d shells of Ba and Ca are wide enough to take in part of the neighbours' states, so their weight in the filled states can be too high.", "These states are calculated without spin–orbit coupling, which would split Ba 5p.", "The remaining notes are on the crystal's structure and ground state.", "The gap in r²SCAN is typically 20 to 30% too narrow, by our tests."], "caution": "Some of these results are doubtful; see the notes after them.", "structure": {"cell": {"a": 10.059, "b": 6.834, "c": 13.287, "beta": 101.49}, "sites": [["Ba", "4e", 0, 0.0964, 0.25], ["Ba", "8f", 0.0599, 0.2373, 0.9923], ["Ca", "8f", 0.152, 0.4405, 0.7173], ["Si", "8f", 0.2209, 0.3511, 0.4205], ["N", "8f", 0.0637, 0.4535, 0.3707], ["N", "8f", 0.1671, 0.1037, 0.6614], ["N", "8f", 0.2125, 0.0908, 0.4462]], "relaxed_in": "r²SCAN", "starting_structure": "a calculated one from the Materials Project"}, "values": {"filled_shells": {"Ba 5p": {"electrons_per_atom": 5.9, "centre_eV": -12.28, "lower_mark_eV": -13.7, "upper_mark_eV": -11.2}, "Si 3p": {"electrons_per_atom": 1.2, "centre_eV": -3.6, "lower_mark_eV": -6.9, "upper_mark_eV": -2.2}, "N 2p": {"electrons_per_atom": 4.7, "centre_eV": -1.89, "lower_mark_eV": -4.5, "upper_mark_eV": -0.5}}, "shares_within_0.3_eV_of_the_valence_band_top_percent": {"N 2p": 84, "Ba 5d": 7, "Ca 3d": 5, "the rest": 5}, "shares_within_0.3_eV_of_the_conduction_band_bottom_percent": {"Ba 5d": 29, "Ca 3d": 21, "N 2p": 7, "Si 3p": 1, "the rest": 42}, "shares_of_the_highest_filled_state_percent": {"N 2p": 87, "Ca 3d": 5, "Ba 5d": 3, "the rest": 4}, "shares_of_the_lowest_empty_state_percent": {"Ca 3d": 21, "Ba 5d": 19, "N 2p": 3, "Si 3p": 1, "the rest": 56}}, "ground_state": {"method": "r²SCAN", "program": "our DFT code", "energy_above_hull_meV_per_atom": 0, "magnetic_order": "none"}, "notes_on_the_results": {"notes": ["The highest energy at which Ba 5p holds most of the states is −11.38 eV, and the next band begins 5.40 eV above that.", "The rest of the states lies in shells that aren't named, such as most elements' outer s, or in no orbital, as between the atoms. At the conduction-band bottom it is so large that the named shells are a poor description. Most metals' empty p shells aren't projected on, so their neighbours' counts and shares take in part of that weight."]}, "run_times": {"this_property": ["Our DFT code, r²SCAN single point with density of states, 2 runs (26 atoms, 75 k-points, 500-point k-mesh for the density of states): 76 to 85 s each on 16 vCPUs.", "Of these, the runs added for the analysis of the shells used 20 vCPU-minutes.", "Of these, the runs added for the analysis of the band edges used 23 vCPU-minutes."]}}